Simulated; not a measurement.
{"formula": "CoBr2", "space_group": "P-3m1", "property": "the elastic constants, and the bulk, shear and Young's moduli", "method": {"name": "small strains, starting from the crystal as relaxed in r²SCAN+D3", "program": "our DFT code", "run_in": "r²SCAN+D3", "as_run": ["Our DFT code strained the relaxed crystal, in r²SCAN+D3."], "by_quantity": ["bulk modulus: r²SCAN+D3, Hill's mean"], "in_general": "The cell is strained slightly along each independent direction, its atoms are relaxed, and the elastic constants are read from the stresses, in the ground state's own method and magnetic order. The moduli are Hill's means for a dense polycrystal at 0 K. They say how a perfect crystal gives at first, and nothing of when it yields or breaks. Our DFT code, VASP or ABINIT gives the forces and stresses, and our own scripts fit the constants to them. Outside our DFT code they also relax the atoms, and they correct VASP's stress for its cutoff."}, "notes": ["Our DFT code strained the relaxed crystal, in r²SCAN+D3."], "caution": "Some of these results are doubtful; see the notes after them.", "structure": {"cell": {"a": 3.723, "c": 6.087}, "sites": [["Co", "1a", 0, 0, 0], ["Br", "2d", "1/3", "2/3", 0.2341]], "relaxed_in": "r²SCAN+D3", "starting_structure": "a calculated one from the Materials Project"}, "values": {"bulk_modulus_in_GPa": 25, "shear_modulus_in_GPa": 13, "Young's_modulus_in_GPa": 33}, "notes_on_the_results": {"notes": ["Elastic constants in GPa (atoms relaxed under strains of about 1%, x along a and y in the plane of a and b): C₁₁ = 73.1, C₁₂ = 27.3, C₁₃ = 8.8, C₃₃ = 26.2, C₄₄ = 6.3, C₁₄ = −1.7.", "A polycrystal, by Hill's mean: bulk modulus 25.1 GPa, shear modulus 13.0 GPa, Young's modulus 33.3 GPa, Poisson's ratio 0.28. The crystal is so anisotropic that the mean is only a rough guide, since Reuss's and Voigt's bounds put the bulk modulus between 21.1 and 29.1 GPa and the shear modulus between 10.4 and 15.6 GPa."], "on_the_method": {"caveats": ["D3's coefficients change steeply with this crystal's size, which may have given it a false cell, energy, modulus or magnetic order."]}}, "run_times": {"this_calculation": ["Our DFT code, r²SCAN+D3 relaxation in a fixed cell for the elastic constants, 4 runs (6 atoms, 144 k-points, spin-polarised): from 25 s to 89 s (both of those: 4 steps) on 16 vCPUs (Intel Xeon), summing to 3.1 min.", "Our DFT code, r²SCAN+D3 relaxation in a fixed cell for the elastic constants (6 atoms, 144 k-points, spin-polarised, 1 step): 15 s on 4 vCPUs (Intel Xeon).", "Together these used 51 vCPU-minutes."]}}